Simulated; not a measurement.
{"formula": "Ca2MnO3Cl", "space_group": "P4/nmm", "property": "refractive index and optical absorption", "method": {"name": "r²SCAN+U+rVV10 by independent particles, moved to HSE06's gap, without excitons, local fields, phonons or spin–orbit coupling", "program": "dft", "known_error": "We have no test on magnets, and in our tests on 54 other crystals with direct gaps over 1.2 eV, it missed the refractive index measured below the gap by 3% on average."}, "notes": ["The onsets share the error of HSE06's gap. In our tests on 44 magnetic insulators of 3d metals, HSE06 missed the measured gap, mostly an edge of absorption, by 0.7 eV on average, and was usually too wide.", "The remaining notes are on the crystal's structure and ground state.", "In our tests on oxides, the gap in r²SCAN with a U missed measured ones by 0.5 eV on average, and was about as often too wide as too narrow.", "r²SCAN+U+rVV10 can choose the wrong magnetic order, or give one to a crystal that really has none."], "caution": "Some of these results are doubtful; see the notes after them.", "values": {"refractive_index_at_long_wavelengths": 1.94, "electronic_permittivity": 3.76, "refractive_index_at_589_nm": 1.98, "refractive_index_at_589_nm_by_polarisation": {"across c": 2.02, "along c": 1.92}, "birefringence_at_long_wavelengths": 0.084, "birefringence_at_589_nm": 0.101, "abbe_number": 29, "onset_of_direct_absorption_at_1_per_μm_eV": 3.76, "onset_above_band_gap_eV": 0.87, "onset_of_direct_absorption_at_10_per_μm_eV": 4.5, "direct_absorption_at_589_nm_per_μm": 0, "efficiency_of_an_ideal_solar_cell_0.5_μm_thick_by_direct_absorption_percent": 0.6}, "structure": {"origin_choice": 2, "cell": {"a": 3.734, "c": 14.142}, "sites": [["Ca", "2c", 0.25, 0.25, 0.0869], ["Ca", "2c", 0.25, 0.25, 0.3376], ["Mn", "2c", 0.25, 0.25, 0.7883], ["O", "2c", 0.25, 0.25, 0.9306], ["O", "4f", 0.75, 0.25, 0.2317], ["Cl", "2c", 0.25, 0.25, 0.5781]], "relaxed_in": "r²SCAN+U+rVV10 (U = 1.7 eV on Mn)", "starting_structure": "a guess, made by putting other elements into a structure that a learned potential had relaxed, and scaling its cell"}, "ground_state": {"method": "r²SCAN+U+rVV10", "program": "dft", "energy_above_hull_meV_per_atom": 33, "magnetic_order": "antiferromagnetic"}, "notes_on_the_results": {"notes": ["Every transition is moved up by 1.50 eV, which makes the least direct gap 2.99 eV, as in HSE06. The band gap in HSE06 is 2.89 eV, and without phonons nothing is absorbed between the two.", "The transition across r²SCAN+U+rVV10's least direct gap is forbidden or nearly so: its Kane energy 2|p|²/m is under 0.01 eV. The first transition at that point whose mean Kane energy is 1 eV or more lies 1.77 eV higher.", "Direct absorption that is under 1 per μm, but can still matter in a thick piece, begins at the least direct gap of 2.99 eV.", "Some polarisation reaches 1 per μm at 3.74 eV, and at 4.54 eV all of them do, a spread of 0.79 eV. By axis, it is first reached at 3.75 eV across c and 4.54 eV along c.", "Up to 10 eV, the mean ε₂, smoothed by 0.1 eV, has peaks of 0.74 at 4.5 eV, 2.0 at 5.2 eV and 4.5 at 7.7 eV.", "Sunlight (AM1.5G) offers 2.5 mA/cm² above the band gap of 2.89 eV, of which a film 500 nm thick on a mirror, with no reflection at its front, absorbs 0.3 by direct transitions. With only the radiative loss of a perfect absorber with that gap, a film's efficiency would be 0.6%. That is as uncertain as the absorption near the edge.", "The shift exceeds the gap that it corrects, so the strength of the absorption near the edge is uncertain. Where that absorption is strong, the index is uncertain too, even at long wavelengths. In a magnet one shift for all transitions is crude, and those within an ion's own shell, which colour many such crystals, are missing. Local fields would lower the index and the absorption most for light polarised perpendicular to its layers. In our tests on four layered semiconductors, that index less the one within the layers was 0.2 to 0.6 too high, so a large birefringence may be half the real one, and a small one many times too small or of the wrong sign.", "The order of its spins splits polarisations that the given structure makes alike, so the spread of the onsets is unsure, and the birefringence may owe something to that order.", "The remaining notes are on the crystal's structure and ground state.", "In rougher runs, whose k-points may differ, another magnetic order lies only 1.1 meV per Mn below the one that is given, and has a gap in r²SCAN+U+rVV10 that is about 0.6 eV narrower."]}, "run_times": {"this_property": ["HSE06 single point with band energies (28 atoms, 16 k-points, bands at 5 k-points, spin-polarised): 64 s on 16 vCPUs (Intel Xeon).", "r²SCAN+U+rVV10 single point with independent-particle optics (28 atoms, 256 k-points, 128-point k-mesh for the optics, 265 bands, k·p interpolation between the k-points, spin-polarised): 4.6 min on 16 vCPUs (Intel Xeon).", "r²SCAN+U+rVV10 single point with independent-particle optics (28 atoms, 256 k-points, 1 k-point for the optics, 96 empty bands, spin-polarised): 2.6 min on 16 vCPUs (Intel Xeon).", "Together these used 2.2 vCPU-hours."]}}